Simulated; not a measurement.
{"formula": "Sc3SiC", "space_group": "Cmcm", "property": "optical response and colour of a metal", "method": {"name": "r²SCAN", "program": "dft", "known_error": "In our tests on 21 metals, its reflectance near 633 nm missed the measured one by 4 percentage points in the median, but by 19 to 28 in copper, TiN and AuAl₂, and in an earlier test by 38 in VN."}, "notes": ["The spectrum is that of independent particles, without local fields or spin–orbit coupling. The free electrons' damping isn't calculated, but taken as 0.1 eV. The transitions between bands are smeared by 0.1 eV, and their lifetimes, which would smooth peaks and dips, are left out.", "A reflectance is a flat surface's at normal incidence, and the colour is that of its mirror reflection in daylight. They and ε are means over polarisations. The film is free-standing and has that mean ε, and the sunlight is AM1.5G. The sphere is far smaller than the wavelength, and a value for a range is a mean over photon energy.", "These are the figures of the magnetic order that is given, and can change much with that order. The plasma energy and colour can be far off if the moments are false.", "The lowest plasmon is taken as the first energy at which ε₁ rises through zero with an ε₂ under 2, or under 5 if that zero is sharp. The strongest peak of energy loss can lie far higher. Over 8 eV ε₁ often grazes zero, so the plasmon can be many eV wide, and another zero could have counted. Its energy hasn't been tested against measurement.", "The remaining notes are on the crystal's structure and ground state.", "r²SCAN can give a metal moments that are too large, or that the real one lacks, and can choose the wrong order."], "caution": "The crystal's structure or ground state is in some doubt; see the notes after the results.", "values": {"unscreened_plasma_energy_of_free_electrons_eV": 2.9, "least_unscreened_plasma_energy_over_polarisations_eV": 1.34, "polarisation_of_plasmon_and_onset": "along a", "lowest_plasmon_eV": 16.28, "interband_onset_eV": null, "reflectance_percent": {"450 nm": 44, "550 nm": 42, "633 nm": 48, "650 nm": 49}, "permittivity_at_633_nm": {"ε1": 4.1, "ε2": 17}, "interband_ε2": {"0.5 eV": 20, "0.75 eV": 13, "1 eV": 12, "1.25 eV": 12, "1.5 eV": 14, "2 eV": 16, "3 eV": 11, "5 eV": 7.8}, "colour_CIELAB": {"L*": 72, "a*": 5, "b*": 0, "C*": 5}, "sunlight_absorbed_by_an_opaque_piece_percent": 54, "daylight_through_a_10_nm_film_percent": 33, "width_of_hyperbolic_range_eV": 0.18, "absorption_of_a_small_sphere_in_water_um2_per_um3": {"400 to 700 nm": 16, "700 to 1350 nm": 5.4}, "mean_interband_ε2_from_800_to_2500_nm": 13}, "structure": {"cell": {"a": 3.385, "b": 11.569, "c": 8.847}, "sites": [["Sc", "4c", 0, 0.0508, 0.25], ["Sc", "8f", 0, 0.3725, 0.0464], ["Si", "4c", 0, 0.7469, 0.25], ["C", "4a", 0, 0, 0]], "relaxed_in": "r²SCAN", "starting_structure": "a calculated one from the Alexandria database"}, "ground_state": {"method": "r²SCAN", "program": "dft", "energy_above_hull_meV_per_atom": 51, "magnetic_order": "ferromagnetic", "kind_of_order_is_decided_in_this_method": false}, "notes_on_the_results": {"notes": ["The free electrons' plasma energy is 2.90 eV (4.5 along a, 1.8 along b and 1.3 along c). The plasmon is given for light polarised along a, where the crystal conducts best. That polarisation's ε₁ first rises through zero at 1.38 eV, but with an ε₂ of 12 that is too damped to count as a plasmon. The lowest zero that is sharp, or has little loss, is the plasmon at 16.28 eV.", "Up to 8 eV, the mean ε₂ of the transitions between bands has a local peak of 18 at 1.8 eV. For light polarised along a, the ε₂ of the transitions between bands is already over 1 at 0.3 eV, the lowest energy that is looked at, so no onset is given. A clear window, in which it stays under 1 just above the plasmon, is looked for only where the plasmon lies under 5 eV.", "At 633 nm, by axis, ε is −1.4 + 13i along a, 5.9 + 16i along b and 7.8 + 20i along c. Depending on the polarisation, it reflects 49% along a, 46% along b and 49% along c, a contrast of 3 points.", "The absorption of a small sphere of it in water has no strong, clear peak between 0.5 and 5 eV, but rises to 57 μm² per μm³ by 5 eV. The sphere's plasmon needs ε₁ near −3.5 and a small ε₂.", "From 0.65 eV to 0.83 eV the crystal is hyperbolic: ε₁ is negative for one polarisation and positive for another, and in both larger in size than ε₂. The loss matters least at 0.70 eV, where ε is −32 + 26i along a, 7.3 + 9.9i along b and 12 + 9.9i along c. Its lower end is set by the positive ε₁, and just beyond it ε is 9.9 + 10i along c. Its upper end is set by the negative ε₁, and just beyond it ε is −20 + 21i along a.", "The remaining notes are on the crystal's structure and ground state.", "The crystal lies 51 meV per atom above another structure of this formula, one built by analogy with a form of Sc₃SnC, in space group Pm-3m.", "The magnetic order is undecided, since a rougher run with opposed spins, which are slight within the atomic spheres, ended near or below parallel spins and wasn't followed up."]}, "run_times": {"this_property": ["r²SCAN single point with independent-particle optics (10 atoms, 600 k-points, 300-point k-mesh for the optics, 128 bands, k·p interpolation between the k-points, spin-polarised): 83 s on 16 vCPUs (Intel Xeon)."]}}